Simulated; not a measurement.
{"formula": "Li2BeSiO4", "space_group": "Pc", "property": "phonon spectrum", "method": {"name": "harmonic phonons by finite displacements in r²SCAN", "program": "The DFT code for the forces and phonopy 4.13 for the interpolation, with our own scripts for the force constants and sums", "known_error": "In our tests of r²SCAN on insulators without moments, the highest optical frequency at Γ, without any longitudinal shift, was typically 1.3% from the measured one (91 crystals) and the entropy at 298 K 1.2% (62), with nine in ten within about 6 and 4%, but one soft polar mode was 30% too low."}, "notes": ["The force constants are from frozen waves at 8 distinct wavevectors, on a superlattice that is at least 9 Å across.", "The LO–TO splitting is from Born charges and ε∞ found by perturbation theory with r²SCAN.", "The optical frequencies at Γ are without the shift of the longitudinal modes.", "On a superlattice under 10 Å across the displacements may be off by 5% or more, since it has few of the long waves on which they rest.", "The sums over the modes are given whether or not the crystal survives to each temperature, and leave out anharmonicity and thermal expansion.", "An instability between the calculated wavevectors could be missed, as could a weak one to a uniform strain.", "The Debye temperature is that of a Debye spectrum with the same mean frequency, and can lie far from the usual one, which rests on the sound waves.", "The dispersion's lines are in the reciprocal axes of the conventional cell, and run from Γ up to the wave that doubles the primitive cell. A point with * is interpolated, which is least sure for the lowest branches, and can make a real mode imaginary. At ζ = 0 the longitudinal modes have their shift for that direction. On a superlattice under 10 Å across, a low mode with * can be off by half or more, as one was in our test of HfVGe.", "Wavevectors q are in the reciprocal axes of the conventional cell.", "The remaining notes are on the crystal's structure and ground state.", "The gap in r²SCAN is typically 20 to 30% too narrow, by our tests."], "structure": {"cell": {"a": 4.691, "b": 4.933, "c": 7.675, "beta": 127.68}, "sites": [["Li", "2a", 0, 0.1649, 0], ["Li", "2a", 0.2525, 0.3243, 0.7523], ["Be", "2a", 0.5118, 0.1792, 0.5012], ["Si", "2a", 0.7609, 0.3209, 0.2501], ["O", "2a", 0.1371, 0.3006, 0.2805], ["O", "2a", 0.4536, 0.1423, 0.0341], ["O", "2a", 0.6398, 0.361, 0.7197], ["O", "2a", 0.8272, 0.1995, 0.4697]], "relaxed_in": "r²SCAN", "starting_structure": "a calculated one from the Materials Project"}, "values": {"has_imaginary_modes": false, "highest_frequency_cm-1": 1068, "optical_frequencies_at_gamma_cm-1": [208, 234, 237, 273, 292, 308, 312, 337, 348, 371, 388, 390, 400, 402, 412, 437, 441, 458, 463, 464, 484, 488, 492, 500, 503, 538, 543, 544, 568, 582, 607, 694, 705, 712, 717, 732, 762, 866, 887, 895, 906, 917, 919, 942, 983], "highest_longitudinal_frequency_at_gamma_cm-1": 1068, "frequencies_at_zone_boundary_cm-1": {"q = (0, 1/2, 0)": [152, 155, 168, 175, 219, 226, 260, 266, 292, 328, 342, 346, 362, 370, 386, 400, 409, 414, 427, 442, 454, 458, 464, 472, 488, 493, 509, 523, 539, 550, 562, 564, 566, 597, 699, 705, 740, 744, 750, 775, 878, 900, 900, 919, 927, 962, 970, 1042], "q = (0, 0, 1/2)": [154, 154, 157, 157, 206, 206, 286, 286, 297, 297, 354, 354, 384, 384, 401, 401, 413, 413, 439, 439, 452, 452, 460, 460, 482, 482, 508, 508, 556, 556, 566, 566, 604, 604, 702, 702, 720, 720, 762, 762, 879, 879, 907, 907, 920, 920, 1031, 1031], "q = (1/2, 0, 1/2)": [157, 157, 177, 177, 228, 228, 230, 230, 298, 298, 328, 328, 371, 371, 390, 390, 410, 410, 438, 438, 455, 455, 486, 486, 502, 502, 516, 516, 522, 522, 554, 554, 602, 602, 710, 710, 748, 748, 768, 768, 899, 899, 917, 917, 938, 938, 1008, 1008], "q = (0, 1/2, 1/2)": [158, 158, 172, 172, 259, 259, 281, 281, 298, 298, 342, 342, 369, 369, 392, 392, 404, 404, 437, 437, 456, 456, 472, 472, 492, 492, 512, 512, 528, 528, 556, 556, 586, 586, 707, 707, 728, 728, 764, 764, 889, 889, 908, 908, 938, 938, 1016, 1016], "q = (1/2, 0, 0)": [162, 174, 176, 183, 212, 235, 278, 282, 296, 296, 311, 324, 355, 372, 389, 394, 420, 424, 431, 442, 456, 456, 474, 478, 480, 502, 508, 509, 538, 538, 553, 564, 584, 586, 708, 715, 747, 748, 759, 770, 882, 899, 908, 916, 955, 958, 998, 1011], "q = (1/2, 1/2, 0)": [189, 199, 205, 212, 238, 249, 267, 275, 313, 313, 316, 332, 361, 362, 375, 383, 393, 398, 414, 439, 440, 447, 462, 463, 473, 483, 510, 517, 534, 537, 559, 569, 580, 595, 688, 697, 755, 761, 775, 776, 903, 924, 940, 942, 947, 952, 991, 995], "q = (1/2, 1/2, 1/2)": [189, 189, 194, 194, 259, 259, 275, 275, 302, 302, 316, 316, 345, 345, 374, 374, 392, 392, 425, 425, 446, 446, 460, 460, 488, 488, 509, 509, 523, 523, 564, 564, 618, 618, 718, 718, 751, 751, 770, 770, 901, 901, 933, 933, 952, 952, 1003, 1003]}, "dispersion_cm-1": {"(ζ, 0, 0)": {"ζ = 0": [0, 0, 0, 208, 234, 237, 273, 292, 308, 312, 337, 348, 371, 388, 400, 402, 411, 424, 437, 442, 458, 463, 472, 486, 490, 492, 501, 503, 541, 543, 567, 582, 582, 607, 694, 705, 717, 719, 762, 780, 866, 887, 905, 917, 919, 942, 983, 1054], "ζ = 1/4*": [115, 118, 189, 200, 212, 229, 256, 268, 283, 290, 325, 342, 370, 386, 398, 409, 411, 435, 437, 441, 453, 454, 471, 477, 484, 497, 505, 510, 536, 549, 557, 565, 583, 603, 706, 711, 715, 726, 774, 779, 887, 894, 910, 912, 928, 940, 1000, 1034], "ζ = 1/2": [162, 174, 176, 183, 212, 235, 278, 282, 296, 296, 311, 324, 355, 372, 389, 394, 420, 424, 431, 442, 456, 456, 474, 478, 480, 502, 508, 509, 538, 538, 553, 564, 584, 586, 708, 715, 747, 748, 759, 770, 882, 899, 908, 916, 955, 958, 998, 1011]}, "(0, ζ, 0)": {"ζ = 0": [0, 0, 0, 208, 234, 237, 273, 292, 308, 312, 337, 348, 371, 389, 390, 400, 412, 415, 439, 441, 458, 464, 472, 484, 487, 495, 500, 513, 538, 544, 563, 568, 600, 615, 694, 709, 712, 732, 760, 796, 866, 889, 895, 906, 919, 935, 972, 1068], "ζ = 1/4*": [82, 97, 141, 212, 224, 245, 252, 276, 287, 320, 330, 341, 371, 380, 394, 404, 411, 420, 426, 439, 455, 465, 472, 482, 488, 493, 507, 522, 540, 546, 556, 564, 580, 606, 701, 702, 730, 737, 756, 782, 877, 890, 903, 912, 924, 945, 968, 1058], "ζ = 1/2": [152, 155, 168, 175, 219, 226, 260, 266, 292, 328, 342, 346, 362, 370, 386, 400, 409, 414, 427, 442, 454, 458, 464, 472, 488, 493, 509, 523, 539, 550, 562, 564, 566, 597, 699, 705, 740, 744, 750, 775, 878, 900, 900, 919, 927, 962, 970, 1042]}, "(0, 0, ζ)": {"ζ = 0": [0, 0, 0, 208, 234, 237, 273, 292, 308, 312, 337, 348, 371, 388, 391, 401, 402, 414, 437, 441, 458, 463, 475, 487, 492, 500, 503, 510, 538, 543, 556, 582, 585, 607, 705, 706, 717, 720, 762, 777, 866, 887, 903, 909, 917, 942, 983, 1059], "ζ = 1/4*": [79, 80, 114, 208, 219, 240, 268, 281, 298, 310, 337, 365, 376, 388, 392, 408, 409, 419, 430, 435, 456, 457, 462, 470, 490, 493, 506, 515, 541, 549, 561, 576, 595, 606, 701, 706, 718, 721, 759, 772, 870, 885, 905, 910, 913, 933, 1002, 1051], "ζ = 1/2": [154, 154, 157, 157, 206, 206, 286, 286, 297, 297, 354, 354, 384, 384, 401, 401, 413, 413, 439, 439, 452, 452, 460, 460, 482, 482, 508, 508, 556, 556, 566, 566, 604, 604, 702, 702, 720, 720, 762, 762, 879, 879, 907, 907, 920, 920, 1031, 1031]}}, "density_of_states": {"bin_width_cm-1": 100, "percent_of_modes": [1, 6, 12, 14, 21, 15, 2, 12, 3, 11, 3]}, "mean_frequency_cm-1": 528, "mean_frequency_by_element_cm-1": {"Li": 433, "Be": 661, "Si": 597, "O": 524}, "debye_temperature_of_the_mean_frequency_K": 1012, "widest_gap_cm-1": 70, "branch_groups": [{"branches": 34, "range_cm-1": [0, 625], "kinetic_energy_percent": {"O": 51, "Li": 34}}, {"branches": 6, "range_cm-1": [688, 796], "kinetic_energy_percent": {"Be": 62, "O": 32}}, {"branches": 8, "range_cm-1": [866, 1068], "kinetic_energy_percent": {"O": 61, "Si": 31}}], "zero_point_energy_meV_per_atom": 98.1, "vibrational_free_energy_meV_per_atom": {"50 K": 98, "100 K": 98, "200 K": 94, "298 K": 86, "600 K": 30, "1000 K": -95}, "vibrational_entropy_J_per_K_mol_atoms": {"50 K": 0.2, "100 K": 1.3, "200 K": 5.8, "298 K": 10.9, "600 K": 23.9, "1000 K": 35.5}, "isochoric_heat_capacity_J_per_K_mol_atoms": {"50 K": 0.6, "100 K": 3.3, "200 K": 10.2, "298 K": 15.2, "600 K": 21.5, "1000 K": 23.6}, "isochoric_specific_heat_at_298_K_J_per_g_K": 1.06, "mean_on_site_force_constant_N_per_m": {"Li": 82, "Be": 250, "Si": 762, "O": 322}, "rms_displacement_along_one_axis_at_298_K_Å": {"Li": 0.098, "Be": 0.072, "Si": 0.059, "O": 0.072}, "rms_displacement_along_one_axis_at_0_K_Å": {"Li": 0.078, "Be": 0.058, "Si": 0.04, "O": 0.052}, "rms_displacement_by_axis_at_298_K_Å": {"Li": {"a": 0.103, "b": 0.097, "c": 0.097}, "Be": {"a": 0.072, "b": 0.072, "c": 0.073}, "Si": {"a": 0.059, "b": 0.058, "c": 0.059}, "O": {"a": 0.072, "b": 0.072, "c": 0.071}}}, "ground_state": {"method": "r²SCAN", "program": "dft", "energy_above_hull_meV_per_atom": 0, "magnetic_order": "none"}, "notes_on_the_results": {"notes": ["The zone's boundary is listed only where a wave doubles the cell. The softest mode there has 56% of its kinetic energy on O, 28% on Si and 13% on Li."]}, "run_times": {"this_property": ["r²SCAN single point, 217 runs: from 9 s (16 atoms, 64 k-points) to 21 s (32 atoms, 32 k-points) on 4 vCPUs (AMD EPYC), summing to 58 min.", "r²SCAN DFPT permittivity and Born charges with their ground state (16 atoms, 72 k-points, further k-points of its own for the field's response): 11 s on 4 vCPUs (AMD EPYC 9R45).", "phonopy, phonon spectrum and thermal properties from given force constants (16 atoms): 15 s on 4 vCPUs (Intel Xeon).", "phonopy, phonon density of states from given force constants (16 atoms): 6 s on 4 vCPUs (Intel Xeon).", "phonopy, phonon dispersion from given force constants (16 atoms): 2 s on 4 vCPUs (Intel Xeon).", "Together these used 3.9 vCPU-hours."]}}